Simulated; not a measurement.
{"material": "Sc₃Si₅ on CdZnTe₂(001)", "family": "semiconductors under one contact", "design": {"semiconductor": "CdZnTe2", "face": "(001)", "contact": "Sc3Si5"}, "name": "Sc₃Si₅ on CdZnTe₂(001)", "semiconductor": "CdZnTe2", "semiconductor_face": "(001)", "contact": "Sc3Si5", "contact_structure": "AlB₂ type with ordered vacancies", "contact_space_group": "P-62m", "spin": "none, so any magnetic order is left out", "terminating_element": null, "segregated_element": null, "method": "Periodic cells of alternating semiconductor and contact, each with two interfaces and its own orientation of the contact, which takes the strain. The learned potential PET-MAD chose each cell's endings and arrangement. Our DFT code then relaxed all but the semiconductor's middle in r²SCAN (PAW, 480 eV). A barrier joins r²SCAN's Fermi level to the bulk's HSE06 band edges through the electrostatic potential in that middle, with spin–orbit coupling in the valence edge. It and the interface energy are means of the cell's two interfaces. The interface energy is against the bulk semiconductor and the strained contact, whose strain energy is the learned potential's, at the chemical potentials given, which are in the middle of any range that is left free, and against the pure element for any added atoms. That with no reservoir has each cell at the potentials that favour it least, of those that the two crystals allow with the difference between the two mixed elements held as given. A relaxation has settled once its forces are under 0.12 eV/Å and the next step promises under 0.03 eV, or once they are under 0.35 eV/Å and two steps have gained under 0.03 eV.", "check_against_measurements": {"summary": "The calculated electron barriers were compared with 84 published values, for cleanly laid metals and a few silicides on 16 semiconductors, and their difference between two semiconductors under one contact was 0.42 eV off (root mean square), or 0.38 eV without two partly finished cases. Diamond, SiC, GaN and ZnO were then set aside, as their barriers had been 0.6 to 1.2 eV off in separate checks of changing the contact, and on the other eleven it was 0.30 eV off, against 0.58 eV for predicting none, with barriers that were 0.16 eV too low on average, and nearly 0.4 eV on ZnS, ZnTe and CdTe. The difference between two contacts on one III–V crystal was worse than predicting none, and so was that between two nitrides or other such compounds on Si or Ge. On Ge, counting a later comparison, six of the seven contacts that were calculated under 0.35 eV measure 0.49 to 0.60. The ordered alloys, InAs, GaSb, AlSb, AlP, BP, BAs, BeTe, CdSe, the polar faces of CdS, compound contacts on any of these but Si and Ge, hole barriers, interface energies and the effect of changing the face are unchecked.", "properties": {"electron barrier": {"bar": "missed, with an error in a change of 0.42 eV, against a bar of 0.40 and 1.50 for predicting no change, once two partly finished cases are counted", "least_change_taken_as_resolved": "0.45 eV"}}, "failed": {"a barrier's change between two contacts on one III–V crystal": "an error in a change of 0.22 eV, against a bar of 0.40 and 0.17 for predicting no change", "a barrier's change between two nitrides or other such compounds on Si or Ge": "an error in a change of 0.36 eV, against a bar of 0.40 and 0.26 for predicting no change"}}, "notes": ["every interface is clean and at 0 K; the search lets the outer 3 to 4 Å of each crystal mix, which for a reactive metal can take up most or all of the contact, as that may be only 11 Å thick", "the search is short and can miss the lowest arrangement, and the barriers have no image lowering or band bending", "the k-mesh is shifted to leave out the zone's centre, so states at a band's very edge aren't sampled; a negative barrier means that the Fermi level lies in the band, and its size is rough", "VASP supplied the band edges' small steps from the k-mesh to the true extrema, and the spin–orbit shift", "the two mixed elements' chemical potentials differ as the energies of formation of CdTe and ZnTe do, or as nearly as the contact allows", "CdZnTe₂ is an ordered crystal, which stands for the alloy with equal parts", "a parent compound's calculated gap is 0.2 to 0.4 eV too narrow, so this crystal's is probably narrower than the real alloy's"], "caution": "Some of these results are doubtful; see the notes after them.", "electron_barrier_eV": 0.17, "hole_barrier_eV": 1.31, "hse06_band_gap_eV": 1.48, "interface_energy_J_per_m2": -0.14, "interface_energy_with_no_reservoir_J_per_m2": 0.86, "values_are": "means over the cells", "cells_without_a_result": 0, "barrier_standard_error_eV": 0.14, "barrier_standard_error_is": "from the 0.14 eV by which such a contact's cells usually scatter", "chemical_potentials_against_the_elements_eV": {"Cd": -0.56, "Zn": -0.56, "Te": -0.56, "Sc": -0.86, "Si": -0.51}, "cells": [{"contact_face": "(0001)", "contact_strains_percent": [0.3, -3.5], "area_angstrom2": 99.8, "formula": "Cd20Sc37Si45Te47Zn20", "electron_barrier_eV": 0.17, "hole_barrier_eV": 1.31, "interface_energy_J_per_m2": -0.14, "rough_electron_barriers_at_the_semiconductors_upper_and_lower_faces_from_the_field_in_its_middle_eV": [0.27, 0.06], "k_mesh": [4, 2, 1], "largest_force_eV_per_angstrom": 0.085, "relaxation_settled": true, "thickest_mixed_layer_angstrom": 1.6, "contact_atoms": 82, "contact_atoms_over_3.6_angstrom_from_the_semiconductors": 63, "structure_from_the_learned_potential": {"lattice_angstrom": [[4.468, 4.468, 0.0], [-13.403, 8.936, 0.0], [-5.611, 0.951, 41.749]], "species": ["Si", "Si", "Si", "Si", "Si", "Si", "Si", "Si", "Si", "Si", "Si", "Si", "Si", "Si", "Si", "Sc", "Sc", "Sc", "Sc", "Sc", "Sc", "Sc", "Sc", "Sc", "Te", "Te", "Te", "Te", "Te", "Cd", "Cd", "Cd", "Sc", "Cd", "Cd", "Te", "Te", "Te", "Te", "Te", "Zn", "Zn", "Zn", "Zn", "Zn", "Te", "Te", "Te", "Te", "Te", "Cd", "Cd", "Cd", "Cd", "Cd", "Te", "Te", "Te", "Te", "Te", "Zn", "Zn", "Zn", "Zn", "Zn", "Te", "Te", "Te", "Te", "Te", "Cd", "Cd", "Cd", "Cd", "Cd", "Te", "Te", "Te", "Te", "Te", "Zn", "Zn", "Zn", "Zn", "Zn", "Te", "Te", "Te", "Te", "Te", "Cd", "Cd", "Cd", "Cd", "Cd", "Te", "Te", "Te", "Te", "Te", "Zn", "Zn", "Zn", "Zn", "Zn", "Te", "Te", "Te", "Te", "Te", "Te", "Te", "Sc", "Sc", "Sc", "Sc", "Sc", "Sc", "Sc", "Sc", "Sc", "Si", "Si", "Si", "Si", "Si", "Si", "Si", "Si", "Si", "Si", "Si", "Si", "Si", "Si", "Si", "Sc", "Sc", "Sc", "Sc", "Sc", "Sc", "Sc", "Sc", "Sc", "Si", "Si", "Si", "Si", "Si", "Si", "Si", "Si", "Si", "Si", "Si", "Si", "Si", "Si", "Si", "Sc", "Sc", "Sc", "Sc", "Sc", "Sc", "Sc", "Sc", "Sc"], "cartesian_positions_angstrom": [[-8.974, 11.455, -16.76], [-11.497, 8.387, -16.751], [-1.572, 3.963, -16.726], [0.892, 1.563, -16.729], [-0.619, 7.48, -16.712], [2.288, 3.5, -16.717], [-6.566, 8.976, -16.701], [-7.546, 5.418, -16.687], [-8.926, 9.062, -16.696], [0.386, 5.355, -16.691], [-9.648, 6.461, -16.682], [-3.013, 7.529, -16.67], [-5.619, 6.817, -16.67], [-1.492, 1.597, -16.682], [-3.7, 4.952, -16.66], [-10.508, 10.204, -14.904], [-7.132, 10.95, -14.849], [-1.919, 5.921, -14.847], [4.111, 4.455, -14.852], [-7.908, 7.383, -14.825], [0.304, 3.438, -14.796], [-3.127, 2.594, -14.785], [-4.69, 8.479, -14.764], [-5.635, 4.866, -14.744], [2.184, 4.351, -12.75], [-7.689, 5.216, -12.721], [-11.596, 8.761, -12.716], [-1.672, 3.994, -12.684], [-7.022, 9.127, -12.658], [-3.934, 6.299, -12.535], [-0.737, 7.32, -12.387], [-11.201, 11.07, -10.989], [-6.589, 6.956, -10.985], [-6.651, 11.266, -10.716], [-2.253, 1.944, -10.702], [-0.234, 6.736, -9.47], [-4.277, 6.672, -9.447], [-8.998, 11.16, -9.241], [-8.803, 6.74, -9.209], [0.051, 2.202, -9.207], [-8.939, 8.96, -7.743], [-4.457, 4.44, -7.892], [-4.445, 8.852, -7.83], [-0.001, -0.012, -7.76], [-0.022, 4.542, -7.854], [-11.169, 8.936, -6.376], [-2.234, 8.936, -6.376], [-6.702, 8.936, -6.376], [2.234, 4.468, -6.376], [-2.234, 4.468, -6.376], [-6.702, 11.169, -4.653], [-2.234, 6.702, -4.653], [-6.702, 6.702, -4.653], [-11.169, 11.169, -4.653], [-2.234, 2.234, -4.653], [-8.936, 6.702, -2.929], [0.0, 6.702, -2.929], [-4.468, 6.702, -2.929], [-8.936, 11.169, -2.929], [0.0, 2.234, -2.929], [-8.936, 8.936, -1.464], [-4.468, 4.468, -1.464], [-4.468, 8.936, -1.464], [0.0, 0.0, -1.464], [0.0, 4.468, -1.464], [-11.169, 8.936, 0.0], [-2.234, 8.936, 0.0], [-6.702, 8.936, 0.0], [2.234, 4.468, 0.0], [-2.234, 4.468, 0.0], [-6.702, 11.169, 1.724], [-2.234, 6.702, 1.724], [-6.702, 6.702, 1.724], [-11.169, 11.169, 1.724], [-2.234, 2.234, 1.724], [-8.936, 6.702, 3.447], [0.0, 6.702, 3.447], [-4.468, 6.702, 3.447], [-8.936, 11.169, 3.447], [0.0, 2.234, 3.447], [-8.936, 8.936, 4.912], [-4.468, 4.468, 4.912], [-4.468, 8.936, 4.912], [0.0, 0.0, 4.912], [0.0, 4.468, 4.912], [-11.169, 8.936, 6.376], [-2.234, 8.936, 6.376], [-6.702, 8.936, 6.376], [2.234, 4.468, 6.376], [-2.234, 4.468, 6.376], [-6.605, 11.195, 8.083], [-2.192, 6.698, 8.085], [-6.671, 6.718, 8.112], [-11.235, 11.158, 8.072], [-2.286, 2.233, 8.07], [-8.889, 6.657, 9.817], [-0.081, 2.122, 9.834], [-8.976, 11.309, 9.783], [0.0, 6.464, 9.875], [-4.37, 6.448, 9.885], [-8.824, 8.968, 10.852], [-0.107, 4.244, 11.374], [4.046, 4.445, 11.379], [-4.339, 4.167, 11.412], [-4.065, 8.017, 11.98], [-2.206, 3.755, 13.032], [1.953, 4.359, 13.131], [-1.775, 7.384, 13.215], [-12.056, 9.413, 13.271], [-4.76, 10.175, 13.313], [-8.361, 9.318, 13.388], [-5.643, 6.453, 13.398], [0.674, 2.754, 15.218], [-2.738, 1.986, 15.238], [-4.158, 8.037, 15.255], [-7.67, 7.025, 15.272], [-6.706, 10.424, 15.323], [-5.174, 4.474, 15.313], [-9.186, 12.793, 15.309], [-1.59, 5.429, 15.324], [-10.23, 9.514, 15.449], [-7.144, 4.991, 17.148], [-6.182, 8.459, 17.164], [0.702, 4.779, 17.148], [-1.226, 3.382, 17.155], [-0.204, 6.965, 17.165], [2.564, 2.884, 17.208], [-1.209, 0.996, 17.198], [-8.66, 10.899, 17.246], [-3.298, 4.468, 17.223], [-2.571, 7.075, 17.242], [-12.241, 9.885, 17.254], [-11.17, 7.801, 17.287], [-4.812, 10.42, 17.287], [-5.168, 6.353, 17.269], [-8.566, 8.54, 17.316], [-6.788, 10.308, 19.204], [-5.282, 4.363, 19.16], [0.654, 2.872, 19.177], [-7.514, 6.904, 19.205], [-1.553, 5.399, 19.157], [-9.075, 12.845, 19.196], [-10.225, 9.563, 19.212], [-4.226, 8.102, 19.186], [-2.754, 2.09, 19.157], [-8.667, 10.889, 21.154], [-7.16, 4.944, 21.133], [-1.21, 3.451, 21.118], [-6.203, 8.436, 21.145], [-0.237, 6.957, 21.113], [-12.175, 9.916, 21.146], [-5.193, 6.317, 21.125], [0.754, 4.826, 21.127], [-11.17, 7.792, 21.148], [2.607, 2.94, 21.141], [-4.828, 10.395, 21.15], [-3.33, 4.45, 21.114], [-8.574, 8.524, 21.155], [-2.605, 7.044, 21.121], [-1.134, 1.082, 21.137], [-6.783, 10.316, 23.107], [-5.278, 4.379, 23.076], [0.68, 2.878, 23.084], [-7.562, 6.889, 23.11], [-1.579, 5.429, 23.073], [-9.047, 12.843, 23.112], [-10.214, 9.527, 23.11], [-4.243, 8.055, 23.094], [-2.749, 2.132, 23.079]]}, "structure_relaxed_in_r2scan": {"lattice_angstrom": [[4.468, 4.468, 0.0], [-13.403, 8.936, 0.0], [-5.608, 0.942, 41.741]], "species": ["Si", "Si", "Si", "Si", "Si", "Si", "Si", "Si", "Si", "Si", "Si", "Si", "Si", "Si", "Si", "Sc", "Sc", "Sc", "Sc", "Sc", "Sc", "Sc", "Sc", "Sc", "Te", "Te", "Te", "Te", "Te", "Cd", "Cd", "Cd", "Sc", "Cd", "Cd", "Te", "Te", "Te", "Te", "Te", "Zn", "Zn", "Zn", "Zn", "Zn", "Te", "Te", "Te", "Te", "Te", "Cd", "Cd", "Cd", "Cd", "Cd", "Te", "Te", "Te", "Te", "Te", "Zn", "Zn", "Zn", "Zn", "Zn", "Te", "Te", "Te", "Te", "Te", "Cd", "Cd", "Cd", "Cd", "Cd", "Te", "Te", "Te", "Te", "Te", "Zn", "Zn", "Zn", "Zn", "Zn", "Te", "Te", "Te", "Te", "Te", "Cd", "Cd", "Cd", "Cd", "Cd", "Te", "Te", "Te", "Te", "Te", "Zn", "Zn", "Zn", "Zn", "Zn", "Te", "Te", "Te", "Te", "Te", "Te", "Te", "Sc", "Sc", "Sc", "Sc", "Sc", "Sc", "Sc", "Sc", "Sc", "Si", "Si", "Si", "Si", "Si", "Si", "Si", "Si", "Si", "Si", "Si", "Si", "Si", "Si", "Si", "Sc", "Sc", "Sc", "Sc", "Sc", "Sc", "Sc", "Sc", "Sc", "Si", "Si", "Si", "Si", "Si", "Si", "Si", "Si", "Si", "Si", "Si", "Si", "Si", "Si", "Si", "Sc", "Sc", "Sc", "Sc", "Sc", "Sc", "Sc", "Sc", "Sc"], "cartesian_positions_angstrom": [[-8.978, 11.437, -16.713], [-11.513, 8.387, -16.739], [-1.556, 3.955, -16.722], [0.876, 1.574, -16.706], [-0.632, 7.494, -16.709], [2.286, 3.512, -16.706], [-6.591, 8.978, -16.691], [-7.546, 5.417, -16.69], [-8.945, 9.04, -16.69], [0.388, 5.375, -16.68], [-9.647, 6.466, -16.678], [-3.022, 7.529, -16.681], [-5.606, 6.82, -16.667], [-1.512, 1.588, -16.683], [-3.703, 4.952, -16.662], [-10.518, 10.183, -14.9], [-7.11, 10.93, -14.838], [-1.877, 5.924, -14.895], [4.107, 4.471, -14.865], [-7.893, 7.376, -14.828], [0.291, 3.437, -14.802], [-3.128, 2.681, -14.827], [-4.684, 8.523, -14.807], [-5.716, 4.837, -14.764], [2.203, 4.32, -12.752], [-7.791, 5.201, -12.699], [-11.623, 8.758, -12.715], [-1.659, 4.053, -12.665], [-7.154, 9.142, -12.625], [-3.956, 6.176, -12.624], [-0.745, 7.353, -12.396], [-11.183, 11.048, -11.001], [-6.483, 6.926, -11.112], [-6.6, 11.261, -10.742], [-2.275, 1.96, -10.778], [-0.219, 6.733, -9.44], [-4.267, 6.691, -9.385], [-8.966, 11.151, -9.242], [-8.753, 6.729, -9.237], [0.031, 2.201, -9.224], [-8.932, 8.936, -7.778], [-4.467, 4.46, -7.914], [-4.452, 8.854, -7.848], [-0.006, -0.014, -7.788], [-0.027, 4.539, -7.874], [-11.169, 8.936, -6.376], [-2.234, 8.936, -6.376], [-6.702, 8.936, -6.376], [2.234, 4.468, -6.376], [-2.234, 4.468, -6.376], [-6.702, 11.169, -4.653], [-2.234, 6.702, -4.653], [-6.702, 6.702, -4.653], [-11.169, 11.169, -4.653], [-2.234, 2.234, -4.653], [-8.936, 6.702, -2.929], [0.0, 6.702, -2.929], [-4.468, 6.702, -2.929], [-8.936, 11.169, -2.929], [0.0, 2.234, -2.929], [-8.936, 8.936, -1.464], [-4.468, 4.468, -1.464], [-4.468, 8.936, -1.464], [0.0, 0.0, -1.464], [0.0, 4.468, -1.464], [-11.169, 8.936, 0.0], [-2.234, 8.936, 0.0], [-6.702, 8.936, 0.0], [2.234, 4.468, 0.0], [-2.234, 4.468, 0.0], [-6.702, 11.169, 1.724], [-2.234, 6.702, 1.724], [-6.702, 6.702, 1.724], [-11.169, 11.169, 1.724], [-2.234, 2.234, 1.724], [-8.936, 6.702, 3.447], [0.0, 6.702, 3.447], [-4.468, 6.702, 3.447], [-8.936, 11.169, 3.447], [0.0, 2.234, 3.447], [-8.936, 8.936, 4.912], [-4.468, 4.468, 4.912], [-4.468, 8.936, 4.912], [0.0, 0.0, 4.912], [0.0, 4.468, 4.912], [-11.169, 8.936, 6.376], [-2.234, 8.936, 6.376], [-6.702, 8.936, 6.376], [2.234, 4.468, 6.376], [-2.234, 4.468, 6.376], [-6.616, 11.197, 8.098], [-2.209, 6.695, 8.121], [-6.665, 6.719, 8.136], [-11.238, 11.157, 8.095], [-2.292, 2.235, 8.098], [-8.893, 6.661, 9.805], [-0.078, 2.132, 9.826], [-8.976, 11.312, 9.778], [0.0, 6.506, 9.878], [-4.381, 6.471, 9.897], [-8.829, 8.973, 10.878], [-0.088, 4.268, 11.383], [4.037, 4.451, 11.414], [-4.374, 4.207, 11.505], [-4.073, 8.061, 12.017], [-2.177, 3.749, 12.993], [1.945, 4.384, 13.122], [-1.767, 7.374, 13.172], [-12.062, 9.466, 13.254], [-4.777, 10.216, 13.332], [-8.366, 9.319, 13.384], [-5.621, 6.444, 13.375], [0.663, 2.741, 15.217], [-2.738, 2.011, 15.235], [-4.186, 8.072, 15.284], [-7.626, 7.001, 15.307], [-6.73, 10.352, 15.376], [-5.236, 4.449, 15.336], [-9.096, 12.781, 15.347], [-1.566, 5.416, 15.327], [-10.23, 9.532, 15.452], [-7.145, 4.967, 17.171], [-6.187, 8.455, 17.2], [0.708, 4.77, 17.141], [-1.22, 3.367, 17.14], [-0.209, 6.959, 17.144], [2.565, 2.898, 17.192], [-1.219, 0.983, 17.187], [-8.664, 10.884, 17.245], [-3.299, 4.46, 17.198], [-2.58, 7.062, 17.225], [-12.251, 9.897, 17.231], [-11.185, 7.8, 17.27], [-4.799, 10.422, 17.292], [-5.169, 6.354, 17.26], [-8.563, 8.53, 17.311], [-6.801, 10.302, 19.183], [-5.28, 4.344, 19.132], [0.633, 2.854, 19.148], [-7.486, 6.892, 19.193], [-1.525, 5.387, 19.114], [-9.063, 12.838, 19.165], [-10.236, 9.59, 19.176], [-4.223, 8.111, 19.172], [-2.76, 2.094, 19.128], [-8.668, 10.873, 21.147], [-7.151, 4.914, 21.127], [-1.209, 3.428, 21.112], [-6.216, 8.442, 21.136], [-0.241, 6.96, 21.112], [-12.188, 9.927, 21.135], [-5.205, 6.315, 21.124], [0.746, 4.821, 21.125], [-11.181, 7.799, 21.143], [2.603, 2.95, 21.143], [-4.819, 10.393, 21.146], [-3.324, 4.458, 21.103], [-8.596, 8.502, 21.152], [-2.612, 7.015, 21.121], [-1.152, 1.061, 21.142], [-6.8, 10.297, 23.108], [-5.282, 4.361, 23.09], [0.657, 2.859, 23.101], [-7.526, 6.878, 23.114], [-1.553, 5.412, 23.094], [-9.02, 12.833, 23.118], [-10.229, 9.555, 23.114], [-4.248, 8.078, 23.098], [-2.754, 2.153, 23.097]]}}], "notes_on_the_results": {"notes": ["in cell 1 the two interfaces together are rich in the semiconductor's anions, as the search could choose among a face's endings and add atoms; a real contact with fewer to draw on could have another barrier", "at electron barriers under 0.16 eV the Fermi level is inside r²SCAN's own conduction band, whose electrons may hold the barrier up", "in its cell the two crystals have mixed, so the interface isn't abrupt: the barrier there is that of the mixed layer found, and not of the contact's own crystal and face, and the interface energy includes the heat of that reaction, as far as this thin cell and short search let it go", "the search could add or remove atoms at the chemical potentials given, as if from a reservoir, and the interface energy includes what that gained; had the two crystals been their only source, with pure elements left over or the alloy's proportions shifted, the same cells would give 0.86 J/m², or less if those elements reacted in turn", "along (001) this ordered alloy is a stack of pure planes, and the search tried only three of each face's four endings, so which parent compound's layer meets the contact, and a surplus of up to a plane, may come from that limit or from only a slight preference"]}, "run_times": ["structure search with the learned potential PET-MAD, 6 runs (127 to 212 atoms): 867 to 1,799 s each on 16 vCPUs (AMD EPYC).", "r²SCAN relaxation in our DFT code (169 atoms): 276 s on 16 vCPUs (AMD EPYC).", "r²SCAN single point in our DFT code (169 atoms): 368 s on 60 vCPUs (Intel Xeon)."]}